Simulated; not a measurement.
{"formula": "La2Zn3Al", "space_group": "Imm2", "property": "electric field gradients and quadrupole couplings", "method": {"name": "r²SCAN", "program": "dft", "known_error": "In our tests on 74 crystals, none a known magnet or with a U, 83 quadrupole couplings lay typically 10% from the measured ones, but small ones can be far off, and in four salts with nearly degenerate d orbitals Fe's Mössbauer splittings were mostly 1.6 to 3 times too large."}, "notes": ["The gradients are for atoms at rest. Vzz is the tensor's principal value of largest size. A coupling is the size of eQVzz/h, for the isotope's tabulated quadrupole moment Q (Stone, IAEA, INDC(NDS)-0833, 2021). A site's number counts its element's sites in the structure's order.", "The gradients are those of the magnetic state, whose order, uneven filling of the orbitals or slight distortion can give a site a gradient or an asymmetry that the structure's symmetry forbids. Where it makes a site's atoms differ, the largest is given. An NQR line leaves out the hyperfine field of that order, which would split it."], "caution": "Some of these results are doubtful; see the notes after them.", "structure": {"cell": {"a": 4.333, "b": 4.353, "c": 15.392}, "sites": [["La", "2a", 0, 0, 0], ["La", "2b", 0, 0.5, 0.2509], ["Zn", "2a", 0, 0, 0.4179], ["Zn", "2a", 0, 0, 0.5836], ["Zn", "2b", 0, 0.5, 0.8341], ["Al", "2b", 0, 0.5, 0.6663]], "relaxed_in": "r²SCAN", "starting_structure": "a calculated one from the Alexandria database"}, "values": {"sites": {"La1": {"Vzz_1e21_V_per_m2": -0.21, "asymmetry": 0.5, "isotope": "139La", "quadrupole_coupling_size_MHz": 1.03, "highest_NQR_line_MHz": 0.215}, "La2": {"Vzz_1e21_V_per_m2": -3.6, "asymmetry": 0.62, "isotope": "139La", "quadrupole_coupling_size_MHz": 17.9, "highest_NQR_line_MHz": 3.68}, "Zn1": {"Vzz_1e21_V_per_m2": 6.67, "asymmetry": 0.07, "isotope": "67Zn", "quadrupole_coupling_size_MHz": 19.7, "highest_NQR_line_MHz": 5.89}, "Zn2": {"Vzz_1e21_V_per_m2": 6.85, "asymmetry": 0.25, "isotope": "67Zn", "quadrupole_coupling_size_MHz": 20.2, "highest_NQR_line_MHz": 5.99}, "Zn3": {"Vzz_1e21_V_per_m2": 6.72, "asymmetry": 0.07, "isotope": "67Zn", "quadrupole_coupling_size_MHz": 19.8, "highest_NQR_line_MHz": 5.94}, "Al": {"Vzz_1e21_V_per_m2": 1.71, "asymmetry": 0.51, "Vzz_axis": "along a", "isotope": "27Al", "quadrupole_coupling_size_MHz": 6.06, "highest_NQR_line_MHz": 1.74}}}, "ground_state": {"method": "r²SCAN", "program": "dft", "energy_above_hull_meV_per_atom": 57, "magnetic_order": "ferromagnetic", "kind_of_order_is_decided_in_this_method": false}, "notes_on_the_results": {"notes": ["By Löwdin's projections, Al's p orbital along the axis of Vzz holds 0.87 electrons, and the two across it 1.01 each on average. These counts move charge from anions to cations, so they compare only between sites with like neighbours, and to about 0.03 electron. In our tests an imbalance of under 0.2 electron followed the gradient poorly.", "At La1, La2, Zn1, Zn2 and Zn3, a coarser mesh of k-points may change the gradient by up to a quarter, or by 0.04 × 10²¹ V/m² where it is small.", "The remaining notes are on the crystal's structure and ground state.", "Another structure of this formula, one from our own calculations in space group Cm, lies 54 meV per atom below the crystal.", "The magnetic order is undecided, since a rougher run with opposed spins, which are slight within the atomic spheres, ended near or below parallel spins and wasn't followed up. DFT often gives a metal weak moments that the real one lacks, so this one's may not be real."]}, "run_times": {"this_property": ["r²SCAN single point with electric field gradients, 2 runs (6 atoms, spin-polarised): 1.7 min (1,536 k-points) and 3.6 min (2,688 k-points) on 16 vCPUs (Intel Xeon).", "r²SCAN single point (6 atoms, 576 k-points, spin-polarised): 1.9 min on 4 vCPUs (Intel Xeon).", "Together these used 93 vCPU-minutes."]}}